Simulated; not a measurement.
{"formula": "Ta2SnB", "space_group": "P6_3/mmc", "property": "Bader charges", "method": {"name": "r²SCAN, with Bader's analysis of the density", "program": "our DFT code", "known_error": "In our tests on over 100 crystals, our DFT code's and VASP's mean charges of an element differed by 0.01 e in the median, and by about 0.3 e at most, in perchlorates, where our DFT code's match a calculation with all the electrons."}, "notes": ["A Bader charge is not an oxidation state: in a salt it's usually smaller, and in an alloy it also counts how the atoms share the space.", "Our own script averages the atoms' charges, and gives any maximum of the density on a bond between two like atoms of a non-metal or metalloid to those atoms.", "Electrons between the atoms, as in an electride, count as an atom's unless the density has a maximum there.", "The values leave out spin–orbit coupling.", "The remaining notes are on the crystal's structure and ground state.", "r²SCAN puts grey tin, the reference for Sn, about 0.1 eV per atom too far below white tin, the metal (against the real difference in Mehl et al., arXiv:2010.07168). So a metal's formation energy can be about 0.1 eV too high for each Sn atom, as our fit to measured intermetallics also finds, with a wide scatter. That changes its energy above the hull only where elemental Sn is a competing phase."], "values": {"mean_charges_e": {"Ta": 1.22, "Sn": -0.66, "B": -1.78}, "mean_basin_volumes_Å3": {"Ta": 14.5, "Sn": 23.5, "B": 12.1}}, "structure": {"cell": {"a": 3.267, "c": 13.971}, "sites": [["Ta", "4f", "1/3", "2/3", 0.5869], ["Sn", "2c", "1/3", "2/3", 0.25], ["B", "2a", 0, 0, 0]], "relaxed_in": "r²SCAN", "starting_structure": "a calculated one from the Open Quantum Materials Database"}, "ground_state": {"method": "r²SCAN", "program": "our DFT code", "energy_above_hull_meV_per_atom": 58, "magnetic_order": "none"}, "run_times": {"this_property": ["Our DFT code, r²SCAN single point with Bader charges (8 atoms, 900 k-points): 23 s on 4 vCPUs (AMD EPYC)."]}}